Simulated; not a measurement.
{"formula": "BiScTaO6", "space_group": "P4_2nm", "property": "relaxed structure and formation energy", "method": {"name": "r²SCAN", "program": "dft", "known_error": "On oxides and halides in our tests, it missed measured formation enthalpies by 0.07 eV per atom and volumes by 1% on average. Its competing phases and elements may have used any of our builds. Put on one zero, their energies agreed within 0.13 meV per atom in nine of ten, but about one magnetic run in fifty ended in another state."}, "notes": ["A learned potential took the relaxation's first steps, and DFT finished it. No distortion of lower symmetry was looked for, except any that an order of spins or orbitals brings, so the crystal may be unstable against one.", "The values with spin–orbit coupling rest on a further run, with no atom moved. All the others leave it out. In our tests on four compounds of Pb, formation energies lay 0.12 eV per atom below measured enthalpies on average without the coupling, and 0.03 below with it.", "The hull is built from a list of measured and predicted phases of these elements, in the same method. Most of those were relaxed by a learned potential and then loosely by DFT, which in a few left the potential's cell as it was.", "In our tests the cohesive energies of 22 transition metals missed by 0.4 eV per atom on average, and a compound carries its elements' errors in proportion.", "Without spin–orbit coupling, which lowers free atoms of Tl, Pb, Bi and Po, the cohesive energy is too high.", "The states at the Fermi level are averaged over about 0.1 eV.", "A label such as O1 counts that element's sites, in the structure's order.", "The formation energy is relative to rhombohedral Bi, hcp Sc (ferromagnetic in r²SCAN, unlike the real metal; the moments lower that metal by about 40 meV per Sc atom), bcc Ta and O₂ molecules.", "Our list of phases has no other structure of this formula, so none was compared."], "caution": "Some of these results are doubtful; see the notes after them.", "structure": {"cell": {"a": 4.866, "c": 9.818}, "sites": [["Bi", "2a", 0, 0, 0], ["Sc", "2a", 0, 0, 0.3296], ["Ta", "2a", 0, 0, 0.6664], ["O", "4c", 0.1807, 0.1807, 0.5032], ["O", "4c", 0.1961, 0.1961, 0.811], ["O", "4c", 0.2093, 0.2093, 0.1703]], "relaxed_in": "r²SCAN", "before_relaxation": {"source": "a calculated one from the Alexandria database", "space_group": "P4_2nm", "cell": {"a": 4.926, "c": 9.899}, "sites": [["Bi", "2a", 0, 0, 0], ["Sc", "2a", 0, 0, 0.3293], ["Ta", "2a", 0, 0, 0.6666], ["O", "4c", 0.179, 0.179, 0.5033], ["O", "4c", 0.1964, 0.1964, 0.8106], ["O", "4c", 0.2099, 0.2099, 0.1717]]}}, "values": {"formation_energy_eV_per_atom": -2.602, "energy_above_hull_meV_per_atom": 89, "cohesive_energy_eV_per_atom": 6.08, "band_gap_eV": 0.0, "states_at_fermi_level_per_eV_per_atom": 0.19, "unenhanced_sommerfeld_coefficient_mJ_per_K2_per_mol_of_atoms": 0.45, "density_g_per_cm3": 7.58, "volume_Å3_per_atom": 12.92, "magnetic_order": "none", "formation_energy_with_spin_orbit_eV_per_atom": -2.544, "band_gap_with_spin_orbit_eV": 0.0, "states_at_fermi_level_with_spin_orbit_per_eV_per_atom": 0.19, "dimensions_of_bonding": 3, "is_polar": true, "nearest_neighbours_Å": {"Ta–O": 1.96, "Sc–O": 2.1, "Bi–O": 2.2}, "neighbours": {"Bi": "6 O (2 at 2.20, 2 at 2.21 and 2 at 2.29 Å) [BiO₆ octahedron, angles 72 to 103°]", "Sc": "6 O (2 at 2.10, 2 at 2.11 and 2 at 2.13 Å) [ScO₆ octahedron, angles 72 to 101°]", "Ta": "6 O (2 at 1.96, 2 at 2.00 and 2 at 2.03 Å) [TaO₆ octahedron, angles 76 to 99°]", "O1": "1 Ta at 2.03 Å, 1 Sc at 2.11 Å and 1 Bi at 2.20 Å", "O2": "1 Ta at 1.96 Å, 1 Sc at 2.10 Å and 1 Bi at 2.29 Å", "O3": "1 Ta at 2.00 Å, 1 Sc at 2.13 Å and 1 Bi at 2.21 Å"}, "shortest_distances_of_other_pairs_Å": {"Bi–Sc": 3.24, "Bi–Ta": 3.28, "Sc–Ta": 3.31}, "lowest_mixture_of_other_formulas": [{"formula": "BiTaO4", "space_group": "Pnna", "share_of_atoms": 0.667, "formation_energy_eV_per_atom": -2.427, "structure_is_from": "the Materials Project"}, {"formula": "Sc2O3", "space_group": "Ia-3", "share_of_atoms": 0.278, "formation_energy_eV_per_atom": -3.857, "structure_is_from": "the Materials Project"}, {"formula": "O2", "space_group": "C2/m", "share_of_atoms": 0.056, "formation_energy_eV_per_atom": -0.028, "structure_is_from": "the Materials Project"}], "energy_above_that_mixture_meV_per_atom": 89}, "notes_on_the_results": {"notes": ["Through its 6 O, Bi shares edges with 1 Sc and 1 Ta, and corners with 4 Sc and 4 Ta. Through its 6 O, Sc shares edges with 1 Bi and 1 Ta, and corners with 4 Bi and 4 Ta. Through its 6 O, Ta shares edges with 1 Bi and 1 Sc, and corners with 4 Bi and 4 Sc.", "No lower state came from starting with parallel spins.", "Its electrons could fill whole bands, but these overlap the next by at least 0.89 eV.", "By the formula's charges, its Bi has a partly filled s shell, so in the real crystal those ions may split into two valences and open a gap. In our tests BaBiO₃, SrBiO₃ and BiO₂ were metals with one Bi site, but had gaps in lower forms with two."]}, "run_times": {"relaxation_and_ground_state": ["The learned potential PET-MAD, first guess at the structure, which DFT may not use (18 atoms): 11 s on 4 vCPUs (AMD EPYC).", "r²SCAN single point, 5 runs (18 atoms): from 10 s (72 k-points, light settings) to 29 s (384 k-points) on 4 vCPUs (AMD EPYC), summing to 92 s.", "r²SCAN relaxation (18 atoms, 192 k-points, 6 steps): 15 s on 16 vCPUs (AMD EPYC).", "r²SCAN single point with band energies (18 atoms, 192 k-points, bands at 121 k-points): 19 s on 16 vCPUs (AMD EPYC).", "r²SCAN single point with density of states (18 atoms, 72 k-points, 576-point k-mesh for the density of states): 11 s on 16 vCPUs (AMD EPYC).", "r²SCAN+SOC single point with density of states (18 atoms, 72 k-points, 576-point k-mesh for the density of states): 32 s on 16 vCPUs (AMD EPYC).", "Together these used 27 vCPU-minutes."]}}